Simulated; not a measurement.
{"formula": "SrIn2Ga", "space_group": "P4/nmm", "property": "electric field gradients and quadrupole couplings", "method": {"name": "r²SCAN", "program": "dft", "known_error": "In our tests on 74 crystals, 83 quadrupole couplings of various elements lay typically 10% from the measured ones, and within 25% four times in five, though small ones can be far off."}, "notes": ["The gradients are for atoms at rest. Vzz is the tensor's principal value of largest size. A coupling is the size of eQVzz/h, for the isotope's tabulated quadrupole moment Q (Stone, IAEA, INDC(NDS)-0833, 2021). A site's number counts its element's sites in the structure's order.", "Spin–orbit coupling is left out, which can move the gradients at and beside In. In our tests it moved some heavy elements' by next to nothing, and Bi's in Bi₂Se₃ by over half.", "At Sr, In1 and In2, a coarser mesh of k-points may change the gradient by up to a quarter, or by 0.04 × 10²¹ V/m² where it is small."], "structure": {"origin_choice": 2, "cell": {"a": 4.609, "c": 10.405}, "sites": [["Sr", "2c", 0.25, 0.25, 0.2508], ["In", "2a", 0.75, 0.25, 0], ["In", "2c", 0.25, 0.25, 0.5609], ["Ga", "2c", 0.25, 0.25, 0.8351]], "relaxed_in": "r²SCAN", "starting_structure": "a calculated one from the Alexandria database"}, "values": {"sites": {"Sr": {"Vzz_1e21_V_per_m2": 0.17, "asymmetry": 0.0, "isotope": "87Sr", "quadrupole_coupling_size_MHz": 1.27, "highest_NQR_line_MHz": 0.212}, "In1": {"Vzz_1e21_V_per_m2": -9.21, "asymmetry": 0.0, "isotope": "115In", "quadrupole_coupling_size_MHz": 172, "highest_NQR_line_MHz": 28.7}, "In2": {"Vzz_1e21_V_per_m2": -6.77, "asymmetry": 0.0, "isotope": "115In", "quadrupole_coupling_size_MHz": 126, "highest_NQR_line_MHz": 21.1}, "Ga": {"Vzz_1e21_V_per_m2": 1.33, "asymmetry": 0.0, "Vzz_axis": "along c (towards a neighbouring In)", "isotope": "69Ga", "quadrupole_coupling_size_MHz": 5.51, "highest_NQR_line_MHz": 2.75}}}, "ground_state": {"method": "r²SCAN", "program": "dft", "energy_above_hull_meV_per_atom": 113, "magnetic_order": "none"}, "notes_on_the_results": {"notes": ["By Löwdin's projections, Ga's p orbital along the axis of Vzz holds 0.74 electrons, and the two across it 0.76 each on average. These counts move charge from anions to cations, so they compare only between sites with like neighbours, and to about 0.03 electron. In our tests an imbalance of under 0.2 electron followed the gradient poorly."]}, "run_times": {"this_property": ["r²SCAN single point with electric field gradients (8 atoms, 1,800 k-points): 14 s on 16 vCPUs (Intel Xeon).", "r²SCAN single point with electric field gradients (8 atoms, 800 k-points): 31 s on 4 vCPUs (Intel Xeon).", "r²SCAN single point (8 atoms, 384 k-points): 21 s on 4 vCPUs (Intel Xeon).", "Together these used 7.2 vCPU-minutes."]}}